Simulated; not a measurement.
{"material": "amorphous Zr₇₀B₃₀", "nominal_atomic_percent": {"B": 30.0, "Zr": 70.0}, "how_its_cells_were_made": "The learned potential PET-MAD-S 1.6 cooled 6 melts of about 100 atoms (starting temperature 3700 to 3900 K) at 100 to 110 K/ps, with its pressure corrected to DFT's, to 45% of their starting temperature, and then to 300 K in a few ps. VASP, in r²SCAN at one k-point, without spin, then relaxed each glass's atoms and volume at 0 K. So fast a quench leaves more disorder than a real glass has, and the composition may really crystallise or unmix.", "cell": "Number 6 of 6. One cell's values scatter about the glass's.", "atoms_in_the_cell": {"B": 30, "Zr": 70}, "structure": {"method": "A learned potential's quench, relaxed in r²SCAN by VASP.", "cubic_cell_side_angstrom": 12.162, "positions_angstrom": {"B": [[10.68, 11.53, 8.98], [4.02, 2.54, 2.29], [3.94, 5.94, 7.59], [2.42, 2.34, 1.54], [10.0, 5.4, 4.14], [11.21, 2.67, 0.43], [1.45, 10.81, 2.15], [1.26, 8.57, 11.87], [1.13, 11.26, 5.99], [7.04, 4.07, 5.3], [0.52, 5.56, 9.97], [8.24, 10.55, 6.71], [7.99, 2.76, 5.88], [7.3, 10.76, 10.22], [8.3, 4.51, 11.6], [4.3, 6.53, 2.09], [1.07, 7.89, 4.72], [8.58, 7.43, 7.07], [0.8, 2.46, 6.14], [2.72, 7.75, 5.25], [4.93, 4.6, 8.32], [9.04, 6.09, 11.98], [7.42, 1.1, 3.04], [3.77, 6.32, 5.81], [6.65, 4.76, 8.62], [7.65, 10.0, 1.88], [10.63, 6.33, 0.61], [10.68, 2.15, 2.02], [8.99, 9.04, 6.46], [7.22, 8.86, 3.14]], "Zr": [[2.13, 0.4, 10.4], [2.98, 10.96, 8.11], [5.62, 11.61, 6.69], [0.46, 3.59, 8.41], [8.44, 0.03, 8.51], [4.85, 9.98, 10.43], [11.86, 4.36, 5.19], [8.99, 4.91, 6.57], [1.49, 6.26, 6.77], [6.34, 2.66, 1.54], [2.79, 0.93, 5.81], [0.88, 6.27, 0.21], [5.91, 0.65, 9.82], [0.52, 0.55, 7.82], [9.73, 9.26, 8.74], [3.23, 0.2, 2.72], [10.64, 7.54, 5.58], [5.45, 8.97, 1.45], [11.76, 1.13, 4.34], [0.3, 10.39, 10.15], [2.23, 2.97, 3.91], [11.18, 6.45, 8.32], [8.89, 2.1, 0.04], [2.75, 10.44, 0.21], [2.93, 5.13, 9.71], [0.47, 0.71, 1.15], [3.67, 7.37, 12.02], [1.89, 7.83, 9.63], [10.67, 11.01, 6.52], [9.26, 9.77, 4.0], [9.54, 11.05, 11.25], [10.28, 2.23, 6.77], [0.89, 9.07, 6.97], [4.02, 1.37, 0.0], [6.59, 5.89, 0.87], [2.2, 8.47, 2.43], [7.84, 6.35, 3.93], [4.05, 8.37, 7.25], [6.71, 11.63, 0.34], [9.59, 4.68, 1.73], [1.35, 3.13, 11.41], [7.39, 8.62, 11.3], [2.32, 5.92, 3.65], [6.85, 8.95, 5.52], [6.3, 2.66, 7.47], [11.75, 9.7, 1.08], [6.87, 9.15, 8.34], [3.21, 10.2, 4.94], [8.28, 0.39, 5.26], [6.19, 11.18, 3.44], [11.48, 7.06, 2.89], [8.61, 3.17, 9.33], [4.94, 7.68, 4.07], [10.8, 7.8, 11.0], [3.27, 3.92, 6.48], [10.73, 4.53, 10.97], [11.19, 1.35, 10.38], [8.91, 3.01, 3.79], [5.15, 4.66, 3.72], [5.35, 6.77, 9.64], [5.87, 3.79, 10.66], [3.59, 2.27, 8.87], [0.37, 3.84, 2.06], [8.28, 6.28, 9.59], [8.91, 7.96, 1.47], [9.33, 12.15, 2.2], [0.16, 10.2, 4.03], [6.17, 6.05, 6.63], [5.68, 1.97, 4.52], [3.61, 4.47, 0.94]]}}, "density": {"method": "The volume that VASP's r²SCAN gave after the learned potential's quench.", "known_error": "Against 31 measured amorphous metals it was 3% high on average, and its root-mean-square error in a change was 9%.", "g_per_cm3": 6.19}, "resistivity": {"method": "Calculated by the Kubo–Greenwood formula, in r²SCAN without spin, by our plane-wave PAW DFT code, at 500 eV on a shifted 3×3×3 mesh. The formula's delta function is broadened to a half-width of 0.1 eV at 1/e of its height. The conductivity is averaged over the axes. The structure is VASP's relaxed one, with no thermal motion, so the temperature enters only by the Fermi function. Spin–orbit coupling, localisation beyond the cell, and a real sample's impurities, voids and surfaces are left out.", "known_error": "It narrowly missed our bar on 93 measured amorphous metals with under 40% of Mn, Fe and Co. It was about 10% low on average, and the root-mean-square error of the logarithm was 26% (32% among films), against 53% for one constant. By a split made afterwards, the 71 that are based on transition metals give 21% against 28%, with 83% of clearly different pairs in the right order, where our bar is 85%. All ten that measure over 300 µΩ cm came out at 0.4 to 0.7 of that. Only one of the 93 held nitrogen, and none was a boride or phosphide of an early transition metal.", "cautions": ["Some of these results are doubtful; see the notes after them."], "at_300_k_microohm_cm": 192.0, "at_other_broadenings_microohm_cm": {"0.05 eV": 207.0, "0.2 eV": 188.0, "0.4 eV": 179.0}, "notes_on_the_results": {"cautions": ["In this cell, the program found no broadening at which the conductivity is level at 300 K.", "Among the checked alloys that were calculated at 100 to 200 µΩ cm, one constant did as well as this method (22%), so a small difference from another such alloy may not be real."]}}, "density_of_states": {"method": "Our sums over the same levels, in r²SCAN without spin, by our plane-wave PAW DFT code, each broadened by exp(−x²/s²) with s = 0.15 eV, and counting both spins.", "known_error": "It wasn't checked against measurements. A measured Sommerfeld coefficient is larger than the bare one, by the electrons' coupling to vibrations and spins.", "at_the_fermi_level_per_ev_and_atom": 0.78}, "run_times": ["r²SCAN ground state and Kubo–Greenwood sums in our DFT code (100 atoms): 221 s on 16 vCPUs (AMD EPYC)."]}